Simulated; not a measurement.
{"formula": "C6H13N3O11P2Zn2", "space_group": "P-1", "property": "electric field gradients and quadrupole couplings", "method": {"name": "r²SCAN+rVV10", "program": "dft", "known_error": "In our tests on 74 crystals, 83 quadrupole couplings of various elements lay typically 10% from the measured ones, and within 25% four times in five, though small ones can be far off."}, "notes": ["The gradients are for atoms at rest. Vzz is the tensor's principal value of largest size. A coupling is the size of eQVzz/h, for the isotope's tabulated quadrupole moment Q (Stone, IAEA, INDC(NDS)-0833, 2021). A site's number counts its element's sites in the structure's order.", "Our tests had no ²H, and no ¹⁴N in a molecule. Where water or a CH₃, NH₃ or NH₄ group turns, a measured coupling is an average, and can be far smaller.", "The remaining notes are on the crystal's structure and ground state.", "The gap in r²SCAN+rVV10 is typically 20 to 30% too narrow, by our tests."], "caution": "Some of these results are doubtful; see the notes after them.", "values": {"sites": {"N1": {"Vzz_1e21_V_per_m2": 3.18, "asymmetry": 0.89, "Vzz_axis": "at 88° to the line to its nearest atom, an H", "isotope": "14N", "quadrupole_coupling_size_MHz": 1.57, "highest_NQR_line_MHz": 1.53}, "N2": {"Vzz_1e21_V_per_m2": 3.21, "asymmetry": 0.46, "Vzz_axis": "at 89° to the line to its nearest atom, an H", "isotope": "14N", "quadrupole_coupling_size_MHz": 1.59, "highest_NQR_line_MHz": 1.37}, "N3": {"Vzz_1e21_V_per_m2": 2.53, "asymmetry": 0.47, "Vzz_axis": "towards a neighbouring C", "isotope": "14N", "quadrupole_coupling_size_MHz": 1.25, "highest_NQR_line_MHz": 1.09}, "H1": {"Vzz_1e21_V_per_m2": 2.86, "asymmetry": 0.1, "isotope": "2H", "quadrupole_coupling_size_MHz": 0.198, "highest_NQR_line_MHz": 0.153}, "H2": {"Vzz_1e21_V_per_m2": 2.29, "asymmetry": 0.17, "isotope": "2H", "quadrupole_coupling_size_MHz": 0.158, "highest_NQR_line_MHz": 0.126}, "H3": {"Vzz_1e21_V_per_m2": 2.79, "asymmetry": 0.1, "isotope": "2H", "quadrupole_coupling_size_MHz": 0.193, "highest_NQR_line_MHz": 0.149}, "H4": {"Vzz_1e21_V_per_m2": 2.82, "asymmetry": 0.11, "isotope": "2H", "quadrupole_coupling_size_MHz": 0.195, "highest_NQR_line_MHz": 0.152}, "H5": {"Vzz_1e21_V_per_m2": 2.68, "asymmetry": 0.03, "isotope": "2H", "quadrupole_coupling_size_MHz": 0.185, "highest_NQR_line_MHz": 0.14}, "H6": {"Vzz_1e21_V_per_m2": 2.03, "asymmetry": 0.17, "isotope": "2H", "quadrupole_coupling_size_MHz": 0.14, "highest_NQR_line_MHz": 0.111}, "H7": {"Vzz_1e21_V_per_m2": 2.73, "asymmetry": 0.03, "isotope": "2H", "quadrupole_coupling_size_MHz": 0.189, "highest_NQR_line_MHz": 0.143}, "H8": {"Vzz_1e21_V_per_m2": 3.74, "asymmetry": 0.1, "isotope": "2H", "quadrupole_coupling_size_MHz": 0.259, "highest_NQR_line_MHz": 0.201}, "H9": {"Vzz_1e21_V_per_m2": 2.92, "asymmetry": 0.04, "isotope": "2H", "quadrupole_coupling_size_MHz": 0.202, "highest_NQR_line_MHz": 0.153}, "H10": {"Vzz_1e21_V_per_m2": 2.88, "asymmetry": 0.01, "isotope": "2H", "quadrupole_coupling_size_MHz": 0.199, "highest_NQR_line_MHz": 0.15}, "H11": {"Vzz_1e21_V_per_m2": 3.12, "asymmetry": 0.15, "isotope": "2H", "quadrupole_coupling_size_MHz": 0.216, "highest_NQR_line_MHz": 0.17}, "H12": {"Vzz_1e21_V_per_m2": 2.49, "asymmetry": 0.06, "isotope": "2H", "quadrupole_coupling_size_MHz": 0.172, "highest_NQR_line_MHz": 0.132}, "H13": {"Vzz_1e21_V_per_m2": 2.25, "asymmetry": 0.04, "isotope": "2H", "quadrupole_coupling_size_MHz": 0.156, "highest_NQR_line_MHz": 0.118}, "Zn1": {"Vzz_1e21_V_per_m2": 2.72, "asymmetry": 0.86, "isotope": "67Zn", "quadrupole_coupling_size_MHz": 8.02, "highest_NQR_line_MHz": 2.17}, "Zn2": {"Vzz_1e21_V_per_m2": -3.28, "asymmetry": 0.08, "isotope": "67Zn", "quadrupole_coupling_size_MHz": 9.68, "highest_NQR_line_MHz": 2.9}, "C1": {"Vzz_1e21_V_per_m2": -2.36, "asymmetry": 0.36}, "C2": {"Vzz_1e21_V_per_m2": -2.21, "asymmetry": 0.6}, "C3": {"Vzz_1e21_V_per_m2": -2.13, "asymmetry": 0.18}, "C4": {"Vzz_1e21_V_per_m2": 1.18, "asymmetry": 1.0}, "C5": {"Vzz_1e21_V_per_m2": 3.45, "asymmetry": 0.52}, "C6": {"Vzz_1e21_V_per_m2": 3.82, "asymmetry": 0.31}, "P1": {"Vzz_1e21_V_per_m2": 2.36, "asymmetry": 0.24}, "P2": {"Vzz_1e21_V_per_m2": -1.04, "asymmetry": 0.75}, "O1": {"Vzz_1e21_V_per_m2": 11.1, "asymmetry": 0.93, "isotope": "17O", "quadrupole_coupling_size_MHz": 6.86, "highest_NQR_line_MHz": 1.84}, "O2": {"Vzz_1e21_V_per_m2": 9.22, "asymmetry": 0.35, "isotope": "17O", "quadrupole_coupling_size_MHz": 5.71, "highest_NQR_line_MHz": 1.67}, "O3": {"Vzz_1e21_V_per_m2": 9.1, "asymmetry": 0.36, "isotope": "17O", "quadrupole_coupling_size_MHz": 5.63, "highest_NQR_line_MHz": 1.65}, "O4": {"Vzz_1e21_V_per_m2": 8.66, "asymmetry": 0.48, "isotope": "17O", "quadrupole_coupling_size_MHz": 5.36, "highest_NQR_line_MHz": 1.54}, "O5": {"Vzz_1e21_V_per_m2": -12.7, "asymmetry": 0.81, "isotope": "17O", "quadrupole_coupling_size_MHz": 7.84, "highest_NQR_line_MHz": 2.14}, "O6": {"Vzz_1e21_V_per_m2": 8.41, "asymmetry": 0.76, "isotope": "17O", "quadrupole_coupling_size_MHz": 5.2, "highest_NQR_line_MHz": 1.43}, "O7": {"Vzz_1e21_V_per_m2": 9.9, "asymmetry": 0.25, "isotope": "17O", "quadrupole_coupling_size_MHz": 6.13, "highest_NQR_line_MHz": 1.82}, "O8": {"Vzz_1e21_V_per_m2": -13.0, "asymmetry": 0.52, "isotope": "17O", "quadrupole_coupling_size_MHz": 8.06, "highest_NQR_line_MHz": 2.31}, "O9": {"Vzz_1e21_V_per_m2": 10.6, "asymmetry": 0.06, "isotope": "17O", "quadrupole_coupling_size_MHz": 6.59, "highest_NQR_line_MHz": 1.98}, "O10": {"Vzz_1e21_V_per_m2": 8.73, "asymmetry": 0.68, "isotope": "17O", "quadrupole_coupling_size_MHz": 5.41, "highest_NQR_line_MHz": 1.51}, "O11": {"Vzz_1e21_V_per_m2": -11.1, "asymmetry": 0.93, "isotope": "17O", "quadrupole_coupling_size_MHz": 6.84, "highest_NQR_line_MHz": 1.83}}}, "structure": {"cell": {"a": 8.575, "b": 8.933, "c": 9.623, "alpha": 85.71, "beta": 84.21, "gamma": 74.31}, "sites": [["N", "2i", 0.0257, 0.4811, 0.2755], ["N", "2i", 0.1404, 0.664, 0.7024], ["N", "2i", 0.3654, 0.1255, 0.123], ["H", "2i", 0.0488, 0.7976, 0.8842], ["H", "2i", 0.0835, 0.5653, 0.2952], ["H", "2i", 0.161, 0.4924, 0.5532], ["H", "2i", 0.1878, 0.857, 0.0795], ["H", "2i", 0.1719, 0.3506, 0.9569], ["H", "2i", 0.2318, 0.7166, 0.66], ["H", "2i", 0.2091, 0.5092, 0.0326], ["H", "2i", 0.2511, 0.0824, 0.7923], ["H", "2i", 0.2839, 0.1127, 0.2062], ["H", "2i", 0.3387, 0.0811, 0.0353], ["H", "2i", 0.3842, 0.1657, 0.7511], ["H", "2i", 0.4015, 0.3319, 0.1841], ["H", "2i", 0.4799, 0.0573, 0.1482], ["Zn", "2i", 0.2423, 0.0147, 0.5059], ["Zn", "2i", 0.4146, 0.6153, 0.3047], ["C", "2i", 0.0394, 0.7064, 0.8208], ["C", "2i", 0.0663, 0.3851, 0.164], ["C", "2i", 0.0995, 0.5503, 0.6457], ["C", "2i", 0.1999, 0.39, 0.054], ["C", "2i", 0.3668, 0.2905, 0.0908], ["C", "2i", 0.4994, 0.7073, 0.0269], ["P", "2i", 0.0765, 0.8671, 0.2875], ["P", "2i", 0.4665, 0.2565, 0.459], ["O", "2i", 0.0737, 0.8874, 0.1229], ["O", "2i", 0.1001, 0.1155, 0.6595], ["O", "2i", 0.1483, 0.9905, 0.3365], ["O", "2i", 0.1791, 0.7012, 0.3237], ["O", "2i", 0.3469, 0.1001, 0.8276], ["O", "2i", 0.3528, 0.8158, 0.5924], ["O", "2i", 0.3634, 0.1531, 0.422], ["O", "2i", 0.3761, 0.8199, 0.0257], ["O", "2i", 0.4073, 0.4172, 0.3875], ["O", "2i", 0.4556, 0.2707, 0.6195], ["O", "2i", 0.4754, 0.4073, 0.8851]], "relaxed_in": "r²SCAN+rVV10", "starting_structure": "a measured one from the Crystallography Open Database"}, "ground_state": {"method": "r²SCAN+rVV10", "program": "dft", "energy_above_hull_meV_per_atom": 101, "magnetic_order": "none"}, "notes_on_the_results": {"notes": ["By Löwdin's projections, N1's p orbital along the axis of Vzz holds 1.18 electrons, and the two across it 1.39 each on average; N2's p orbital along the axis of Vzz holds 1.17 electrons, and the two across it 1.38 each on average; N3's p orbital along the axis of Vzz holds 1.26 electrons, and the two across it 1.41 each on average. These counts move charge from anions to cations, so they compare only between sites with like neighbours, and to about 0.03 electron. In our tests such counts followed large changes of a gradient, but not always those of about 10%.", "Where the asymmetry is near 1, Vzz's sign and axis say little."]}, "run_times": {"this_property": ["r²SCAN+rVV10 single point with electric field gradients (74 atoms, 60 k-points): 41 s on 16 vCPUs (AMD EPYC).", "r²SCAN+rVV10 single point (74 atoms, 60 k-points): 65 s on 16 vCPUs (AMD EPYC).", "Together these used 28 vCPU-minutes."]}}